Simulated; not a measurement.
{"formula": "YAgO2", "space_group": "R-3m", "property": "spin–orbit splittings at the band edges", "method": {"name": "r²SCAN with spin–orbit coupling", "program": "dft", "known_error": "In our tests on 11 semiconductors with no atom heavier than tellurium, r²SCAN's split-off energies were typically 5% under the measured ones (in Carrier and Wei, arXiv:cond-mat/0403409), while its gaps are usually too narrow, and its spin splittings have had only one test against measurement (Sakano et al., arXiv:1205.3005)."}, "notes": ["The bands, and so the gap, were made self-consistent with spin–orbit coupling, with no atom moved.", "The crystal has an inversion, which with time reversal keeps every level twofold, so no band's spins are split.", "Coordinates of k are in the reciprocal axes of the conventional cell.", "The remaining notes are on the crystal's structure and ground state.", "r²SCAN puts Cu's and Ag's filled d levels too high, so such a compound's gap is typically 0.8 to 1.5 eV too narrow, and can close."], "structure": {"cell": {"a": 3.504, "c": 18.614}, "sites": [["Ag", "3a", 0, 0, 0], ["Y", "3b", 0, 0, 0.5], ["O", "6c", 0, 0, 0.1106]], "relaxed_in": "r²SCAN", "starting_structure": "a calculated one from the Open Quantum Materials Database"}, "values": {"r²SCAN_gap_without_the_coupling_eV": 2.86, "r²SCAN_gap_with_the_coupling_eV": 2.84, "valence_top_at": "near k = (0.47, 0.07, 0.5)", "conduction_bottom_at": "Γ", "valence_spin_splitting_meV": 0, "valence_spin_splitting_coefficient_α_eV_Å": 0, "conduction_spin_splitting_meV": 0, "conduction_spin_splitting_coefficient_α_eV_Å": 0}, "ground_state": {"method": "r²SCAN", "program": "dft", "energy_above_hull_meV_per_atom": 0, "magnetic_order": "none"}, "notes_on_the_results": {"notes": ["Without the coupling, neither edge is a threefold level that lies clear of the other bands, so no split-off energy is given."]}, "run_times": {"this_property": ["r²SCAN+SOC single point with band energies (4 atoms, 196 k-points, with a search for the band edges over many further k-points): 12 s on 4 vCPUs (AMD EPYC)."]}}